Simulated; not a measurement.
{"formula": "SrZr2Se4", "space_group": "Cmcm", "property": "relaxed structure and formation energy", "method": {"name": "r²SCAN+rVV10", "program": "dft"}, "notes": ["A learned potential took the relaxation's first steps, and DFT finished it. No distortion of lower symmetry was looked for, except any that an order of spins or orbitals brings, so the crystal may be unstable against one.", "The hull is built from a list of measured and predicted phases of these elements, in the same method. Most of those were relaxed by a learned potential and then loosely by DFT, which in a few left the potential's cell as it was.", "In our tests the cohesive energies of 22 transition metals missed by 0.4 eV per atom on average, and a compound carries its elements' errors in proportion.", "The states at the Fermi level are averaged over about 0.1 eV.", "A label such as Se1 counts that element's sites, in the structure's order.", "The formation energy is relative to fcc Sr (ferromagnetic in r²SCAN+rVV10, unlike the real metal; the moments lower that metal by about 8 meV per Sr atom), ω-Zr (lower in r²SCAN+rVV10 than its usual form) and trigonal Se.", "Our list of phases has no other structure of this formula, so none was compared."], "values": {"formation_energy_eV_per_atom": -1.747, "energy_above_hull_meV_per_atom": 80, "cohesive_energy_eV_per_atom": 5.28, "band_gap_eV": 0.0, "states_at_fermi_level_per_eV_per_atom": 0.36, "unenhanced_sommerfeld_coefficient_mJ_per_K2_per_mol_of_atoms": 0.85, "density_g_per_cm3": 5.68, "volume_Å3_per_atom": 24.49, "magnetic_order": "none", "dimensions_of_bonding": 3, "is_polar": false, "nearest_neighbours_Å": {"Zr–Se": 2.66, "Sr–Se": 3.06}, "neighbours": {"Sr": "8 Se (2 at 3.06, 4 at 3.10 and 2 at 3.69 Å) [1 more Se at 4.05 Å]", "Zr": "6 Se (3 at 2.66, 1 at 2.72 and 2 at 2.81 Å) and 1 Zr at 3.52 Å [ZrSe₆ octahedron, angles 83 to 97°]", "Se1": "4 Zr at 2.66 Å and 2 Sr at 3.69 Å", "Se2": "2 Zr at 2.66 Å (147° apart) and 2 Sr at 3.06 Å", "Se3": "3 Zr (1 at 2.72 and 2 at 2.81 Å) and 2 Sr at 3.10 Å"}, "shortest_distances_of_other_pairs_Å": {"Sr–Sr": 4.0}, "lowest_mixture_of_other_formulas": [{"formula": "Zr2Se3", "space_group": "Cc", "share_of_atoms": 0.714, "formation_energy_eV_per_atom": -1.602, "structure_is_by_analogy": true}, {"formula": "SrSe", "space_group": "Fm-3m", "share_of_atoms": 0.286, "formation_energy_eV_per_atom": -2.388, "structure_is_from": "the Materials Project"}], "energy_above_that_mixture_meV_per_atom": 80}, "structure": {"cell": {"a": 4, "b": 12.729, "c": 13.467}, "sites": [["Sr", "4c", 0, 0.1181, 0.25], ["Zr", "8f", 0, 0.3775, 0.0605], ["Se", "4a", 0, 0, 0], ["Se", "4c", 0, 0.4365, 0.25], ["Se", "8f", 0, 0.2671, 0.6121]], "relaxed_in": "r²SCAN+rVV10", "before_relaxation": {"source": "a calculated one from the Alexandria database", "space_group": "Cmcm", "cell": {"a": 4.033, "b": 12.826, "c": 13.629}, "sites": [["Sr", "4c", 0, 0.1197, 0.25], ["Zr", "8f", 0, 0.3785, 0.0616], ["Se", "4a", 0, 0, 0], ["Se", "4c", 0, 0.4368, 0.25], ["Se", "8f", 0, 0.2669, 0.6106]]}}, "notes_on_the_results": {"notes": ["Through its 8 Se, Sr shares faces with 2 Sr, edges with 10 Zr, and corners with 2 Sr and 4 Zr. Through its 6 Se, Zr shares edges with 5 Sr and 5 Zr, and corners with 2 Sr and 3 Zr (Zr–Se–Zr 147 to 180°).", "No lower state came from starting with parallel or opposed spins."], "on_the_method": {"known_error": "On compounds with a large volume per atom in our tests, it missed measured formation enthalpies by 0.06 eV per atom and volumes by 1.7% on average. Its competing phases and elements may have used any of our builds. Put on one zero, their energies agreed within 0.13 meV per atom in nine of ten, but about one magnetic run in fifty ended in another state."}}, "run_times": {"relaxation_and_ground_state": ["The learned potential PET-MAD, first guess at the structure, which DFT may not use (14 atoms): 11 s on 4 vCPUs (Intel Xeon).", "r²SCAN+rVV10 single point, 2 runs (14 atoms): 16 s (96 k-points, light settings) and 31 s (24 k-points, spin-polarised) on 4 vCPUs (Intel Xeon).", "r²SCAN+rVV10 single point, 9 runs: from 5 s (14 atoms, 96 k-points, spin-polarised, light settings) to 21 s (28 atoms, 48 k-points, spin-polarised, light settings) on 16 vCPUs, summing to 94 s.", "r²SCAN+rVV10 relaxation (14 atoms, 108 k-points, 6 steps): 26 s on 16 vCPUs (Intel Xeon).", "r²SCAN+rVV10 single point with band energies (14 atoms, 180 k-points, bands at 124 k-points): 34 s on 16 vCPUs (Intel Xeon).", "Together these used 45 vCPU-minutes."]}}